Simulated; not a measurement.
{"layers_of": "CH3C", "formula": "C2H3", "series": "Only the coverage changes.", "face": "CoAl(110)", "about": "Part of a network of reactions for the thermal atomic layer deposition of CoAl on itself. The slab was cut from the crystal at rev-vdW-DF2's lattice (a = 2.839 Å), and is 6.2 Å thick, with its lowest 50% of atoms held and Al and Co outermost. It's the face that NiAl and RhAl have lowest in rev-vdW-DF2, and its surface energy is 5% above that of CoAl's own lowest, (210), at the middle of the film's range of chemical potentials. In rev-vdW-DF2's tests of this slab with Cl, CO and an adatom, a finer k-mesh than the energies' moved an energy of adsorption by up to 0.02 eV (0.8%), a wider cell (where the site was the same) by 0.006 eV (0.3%), and more held layers by 0.04 eV (1.9%), where the percentages are of those energies' mean size. The clean slab has no moment in rev-vdW-DF2, but r²SCAN+rVV10 has a magnetic state that is 41 meV an atom lower, which isn't used.", "method": "Plane-wave PAW DFT in our DFT code. rev-vdW-DF2 made the structures and vibrations, from starts that learned potentials proposed, and r²SCAN+rVV10, optB88-vdW and RPBE are single points on those structures. optB88-vdW is close kin to rev-vdW-DF2, so their agreement shows little. RPBE has no dispersion, so it binds large fragments too weakly, to the slab and to each other. A star marks what is adsorbed. Energies are electronic, with no zero-point energy unless they say so. PET-MAD ran with D3 dispersion. The slab is Al32Co32, with its lowest 32 atoms held, in a cell of 0.91 nm² by 22.5 Å, with a dipole correction. Its k-mesh is 2×2 shifted for structures and 3×3 shifted for energies, which are extrapolated from a Gaussian smearing of 0.2 eV. Each energy had a search for lower electronic states. rev-vdW-DF2's also tested for a magnet, and the other methods have spin only where it found one. Each layer is the lowest that was found with every copy whole and touching the slab, and with no atom of the slab over about 1.8 Å from its site. It has to repeat with the cell, so an order that doesn't fit is missed. Copies may not come within bonding distance, of about 1.25 single bonds, except by metal, Si or B atoms, or as bare P. Nothing here tests a layer against breaking up, or against a compound of the film.", "known_errors": ["Against 9 binding energies of H, O and small molecules on Ru, Rh and Ir, derived from measurements, the mean absolute error was 0.33 eV (29% of the mean size) in rev-vdW-DF2, 0.49 (43%) in r²SCAN+rVV10, 0.33 (29%) in optB88-vdW and 0.29 (25%) in RPBE. In rev-vdW-DF2, all of them were too strong. RPBE's error is mostly that of NH₃ and two alkanes, which it binds too weakly or not at all. In rev-vdW-DF2, 7 differences between them of over 0.2 eV (0.61 on average) were 25% off, and 100% had the right sign. So rev-vdW-DF2 missed our pass mark (0.2 eV and 25%, with differences under 50% off and 85% right in sign). Trends between faces are barely tested. No measured case had a halogen, a precursor or a large ligand, or was on Mo or a compound.", "Against the 7 densest layers seen in vacuum on Ru and Rh, the mean absolute error was 0.10 of a layer (17% of the mean size) in rev-vdW-DF2, 0.14 (23%) in r²SCAN+rVV10, 0.10 (17%) in optB88-vdW and 0.08 (14%) in RPBE. Ours end where one more molecule binds by under 30 kT, partly at assumed temperatures, and Cl's and Br's were 56% and 31% too dense in rev-vdW-DF2, though slow sticking may limit the measured ones. Against 2 measured falls of binding with coverage on Ru, the mean absolute error was 0.18 eV (41% of the mean size) in rev-vdW-DF2, 0.15 (34%) in r²SCAN+rVV10, 0.18 (40%) in optB88-vdW and 0.07 (16%) in RPBE. So rev-vdW-DF2 met our pass mark (20% in the layers, and 0.2 eV and 50% in the falls). No measured case was of a large ligand, or on Mo or a compound.", "For 42 random fragments and faces, a search twice as long from another seed differed by 0.010 eV a copy on average over 216 counts (4% of their mean change with coverage), and 0.24 at worst, where no atom of the slab had moved by over 0.8 Å. Where one had, it was 0.037 eV a copy on average over 69 counts (11% of their mean change with coverage), and 0.23 at worst.", "In 54 random cases with no spin in the narrower cells, VASP's r²SCAN+rVV10 gave the changes in a copy's mean energy with coverage within 0.011 eV of this program's on average (2.4% of their mean size), and 0.05 eV at worst."], "search": "At each count the learned potential PET-MAD began 64 to 96 relaxations, of ordered and random arrangements and of changes to the lowest. Another learned potential also ranked the lowest, with short anneals. DFT relaxed up to 4 of each count, and a lower one may exist.", "reaction": "2 CH4(g) → CH3C* + 2.5 H2(g)", "how_to_read": "A further copy's energy is the mean for those added since the row before. Structures have z from the clean slab's highest atom, and leave out H. Distances between copies leave out H. Only the last listed copy vibrates, with everything else still, and it needn't be a typical one.", "clean_face_in_rev-vdW-DF2": {"sides_Å": [[9.83, 0.0], [-3.28, 9.27]], "repeats_of_its_smallest_cell": 8, "work_function_eV": 5.0, "highest_atoms_Å": "Al 4.92 6.95 -2.12; Al 0.00 6.95 -2.12; Al 3.28 4.64 -2.12; Al 6.56 2.32 -2.12; Al -1.64 4.64 -2.12; Al 1.64 2.32 -2.12; Al 1.64 9.27 -2.12; Al -3.28 9.27 -2.12; Co 5.74 4.64 -2.14; Co 0.82 4.64 -2.14; Co 4.10 2.32 -2.14; Co 4.10 9.27 -2.14; Co -0.82 2.32 -2.14; Co -0.82 9.27 -2.14; Co 2.46 6.95 -2.14; Co -2.46 6.95 -2.14; Al 6.56 5.80 0.00; Al 1.64 5.79 0.00; Al 4.92 3.48 0.00; Al 8.19 1.16 0.00; Al 0.00 3.48 0.00; Al 3.28 1.16 0.00; Al 3.28 8.11 0.00; Al -1.64 8.11 0.00; Co 4.10 5.80 -0.20; Co -0.82 5.80 -0.20; Co 2.46 3.48 -0.20; Co 5.74 1.16 -0.20; Co 7.37 3.48 -0.20; Co 0.82 1.16 -0.20; Co 0.82 8.11 -0.20; Co 5.73 8.11 -0.20"}, "layers": [{"copies": 1, "per_nm²": 1.1, "each_further_copy_eV": {"rev-vdW-DF2": 1.17, "r²SCAN+rVV10": 1.27, "optB88-vdW": 1.23, "RPBE": 1.81, "range": "0.64 eV, 47% of their mean size (0.10 eV without RPBE)", "signs": "agree"}, "in_rev-vdW-DF2": {"copies_by_their_bonds": {"C to 2 Al and 2 Co": 1}, "bonds_to_the_slab_Å": {"C–Al": "2.41", "C–Co": "1.83"}, "mean_bader_charge_e": -0.72, "work_function_eV": 4.58, "largest_move_of_a_slab_atom_Å": 0.14, "the_last_copy's_wavenumbers_cm-1": "37 102 155 297 415 455 922 961 1115 1323 1386 1400 2903 2961 2981", "structure_Å": "C 4.92 6.96 1.16; C 4.91 6.96 2.65"}}, {"copies": 2, "per_nm²": 2.2, "each_further_copy_eV": {"rev-vdW-DF2": 1.18, "r²SCAN+rVV10": 1.24, "optB88-vdW": 1.23, "RPBE": 1.83, "range": "0.65 eV, 47% of their mean size (0.06 eV without RPBE)", "signs": "agree"}, "mean_of_all_copies_eV": {"rev-vdW-DF2": 1.18, "r²SCAN+rVV10": 1.25, "optB88-vdW": 1.23, "RPBE": 1.82}, "in_rev-vdW-DF2": {"copies_by_their_bonds": {"C to 2 Al and 2 Co": 2}, "bonds_to_the_slab_Å": {"C–Al": "2.42", "C–Co": "1.82 to 1.83"}, "to_the_nearest_other_copy_Å": "4.89", "mean_bader_charge_e": -0.73, "work_function_eV": 4.21, "largest_move_of_a_slab_atom_Å": 0.15, "the_last_copy's_wavenumbers_cm-1": "46 98 154 296 421 464 925 968 1119 1322 1386 1403 2899 2956 2979", "structure_Å": "C 0.00 0.00 1.16; C 0.02 -0.01 2.66; C -1.64 4.64 1.16; C -1.66 4.65 2.66"}}, {"copies": 3, "per_nm²": 3.3, "each_further_copy_eV": {"rev-vdW-DF2": 1.19, "r²SCAN+rVV10": 1.23, "optB88-vdW": 1.24, "RPBE": 1.84, "range": "0.65 eV, 47% of their mean size (0.05 eV without RPBE)", "signs": "agree"}, "mean_of_all_copies_eV": {"rev-vdW-DF2": 1.18, "r²SCAN+rVV10": 1.25, "optB88-vdW": 1.23, "RPBE": 1.83}, "in_rev-vdW-DF2": {"copies_by_their_bonds": {"C to 2 Al and 2 Co": 3}, "bonds_to_the_slab_Å": {"C–Al": "2.43 to 2.44", "C–Co": "1.82"}, "to_the_nearest_other_copy_Å": "4.87 to 4.88", "mean_bader_charge_e": -0.73, "work_function_eV": 3.92, "largest_move_of_a_slab_atom_Å": 0.16, "the_last_copy's_wavenumbers_cm-1": "44 87 152 292 419 469 923 967 1120 1318 1386 1403 2892 2953 2968", "structure_Å": "C -1.64 4.63 1.17; C -1.62 4.62 2.66; C 0.00 0.00 1.18; C -0.01 0.01 2.67; C 3.27 4.63 1.18; C 3.26 4.64 2.67"}}, {"copies": 4, "per_nm²": 4.4, "each_further_copy_eV": {"rev-vdW-DF2": 1.17, "r²SCAN+rVV10": 1.17, "optB88-vdW": 1.22, "RPBE": 1.83, "range": "0.66 eV, 49% of their mean size (0.05 eV without RPBE)", "signs": "agree"}, "mean_of_all_copies_eV": {"rev-vdW-DF2": 1.18, "r²SCAN+rVV10": 1.23, "optB88-vdW": 1.23, "RPBE": 1.83}, "in_rev-vdW-DF2": {"copies_by_their_bonds": {"C to 2 Al and 2 Co": 4}, "bonds_to_the_slab_Å": {"C–Al": "2.44 to 2.45", "C–Co": "1.82"}, "to_the_nearest_other_copy_Å": "4.86", "mean_bader_charge_e": -0.73, "work_function_eV": 3.62, "largest_move_of_a_slab_atom_Å": 0.17, "the_last_copy's_wavenumbers_cm-1": "63 95 157 289 423 476 925 971 1121 1317 1388 1404 2890 2948 2965", "structure_Å": "C 4.92 0.00 1.18; C 4.94 -0.02 2.68; C 0.00 0.01 1.18; C -0.03 0.02 2.68; C 3.27 4.64 1.18; C 3.25 4.65 2.68; C -1.63 4.63 1.18; C -1.61 4.62 2.68"}}, {"copies": 5, "per_nm²": 5.5, "each_further_copy_eV": {"rev-vdW-DF2": 1.94, "r²SCAN+rVV10": 2.13, "optB88-vdW": 1.92, "RPBE": 2.88, "range": "0.96 eV, 43% of their mean size (0.21 eV without RPBE)", "signs": "agree"}, "mean_of_all_copies_eV": {"rev-vdW-DF2": 1.33, "r²SCAN+rVV10": 1.41, "optB88-vdW": 1.37, "RPBE": 2.04}, "in_rev-vdW-DF2": {"copies_by_their_bonds": {"C to 2 Al and 2 Co": 5}, "bonds_to_the_slab_Å": {"C–Al": "2.13 to 2.48", "C–Co": "1.80 to 1.96"}, "to_the_nearest_other_copy_Å": "3.08 to 3.98", "mean_bader_charge_e": -0.82, "work_function_eV": 3.53, "largest_move_of_a_slab_atom_Å": 0.39, "the_last_copy's_wavenumbers_cm-1": "80 95 154 291 424 479 926 971 1120 1317 1388 1403 2890 2947 2963", "structure_Å": "C 4.91 6.95 1.01; C 4.88 6.90 2.53; C 4.95 -0.02 1.19; C 4.93 0.00 2.68; C 0.15 0.22 1.22; C 0.30 0.43 2.69; C 3.14 4.43 1.21; C 3.00 4.25 2.69; C -1.67 4.66 1.19; C -1.64 4.64 2.68"}}, {"copies": 6, "per_nm²": 6.6, "each_further_copy_eV": {"rev-vdW-DF2": 1.95, "r²SCAN+rVV10": 2.14, "optB88-vdW": 1.94, "RPBE": 2.93, "range": "0.99 eV, 44% of their mean size (0.20 eV without RPBE)", "signs": "agree"}, "mean_of_all_copies_eV": {"rev-vdW-DF2": 1.43, "r²SCAN+rVV10": 1.53, "optB88-vdW": 1.46, "RPBE": 2.19}, "in_rev-vdW-DF2": {"copies_by_their_bonds": {"C to 2 Al and 2 Co": 6}, "bonds_to_the_slab_Å": {"C–Al": "2.12 to 2.53", "C–Co": "1.80 to 1.96"}, "to_the_nearest_other_copy_Å": "3.09 to 3.10", "mean_bader_charge_e": -0.88, "work_function_eV": 3.48, "largest_move_of_a_slab_atom_Å": 0.38, "the_last_copy's_wavenumbers_cm-1": "109 165 301 349 442 513 957 998 1006 1329 1411 1435 2893 2963 3000", "structure_Å": "C 6.62 2.57 1.22; C 6.75 2.76 2.69; C 5.05 7.16 1.21; C 5.24 7.30 2.69; C -0.14 6.74 1.22; C -0.32 6.58 2.69; C 1.58 2.05 1.22; C 1.46 1.85 2.70; C 3.25 4.65 1.01; C 3.19 4.71 2.53; C 1.67 9.25 1.01; C 1.74 9.22 2.53"}}, {"copies": 7, "per_nm²": 7.7, "each_further_copy_eV": {"rev-vdW-DF2": 2.66, "r²SCAN+rVV10": 2.86, "optB88-vdW": 2.63, "RPBE": 3.77, "range": "1.14 eV, 38% of their mean size (0.23 eV without RPBE)", "signs": "agree"}, "mean_of_all_copies_eV": {"rev-vdW-DF2": 1.61, "r²SCAN+rVV10": 1.72, "optB88-vdW": 1.63, "RPBE": 2.41}, "in_rev-vdW-DF2": {"copies_by_their_bonds": {"C to 2 Al and 2 Co": 4, "C to 1 Al and 2 Co": 3}, "bonds_to_the_slab_Å": {"C–Al": "2.07 to 2.55", "C–Co": "1.78 to 2.00"}, "to_the_nearest_other_copy_Å": "2.81 to 3.12", "mean_bader_charge_e": -0.88, "work_function_eV": 3.37, "largest_move_of_a_slab_atom_Å": 0.41, "the_last_copy_is_bonded": "C to 1 Al and 2 Co", "the_last_copy's_wavenumbers_cm-1": "186 264 283 339 416 488 915 992 1103 1324 1407 1424 2903 2958 2974", "structure_Å": "C -0.21 6.81 1.21; C -0.32 6.61 2.69; C 4.88 0.03 1.02; C 4.73 0.08 2.54; C 4.48 7.08 1.27; C 4.23 7.27 2.73; C 1.45 2.63 1.27; C 1.16 2.85 2.72; C 9.88 -0.04 0.99; C 10.05 -0.16 2.51; C 6.90 2.40 1.22; C 7.13 2.53 2.69; C 3.65 4.39 1.25; C 3.92 4.20 2.71"}}, {"copies": 8, "per_nm²": 8.8, "each_further_copy_eV": {"rev-vdW-DF2": 2.78, "r²SCAN+rVV10": 3.02, "optB88-vdW": 2.76, "RPBE": 3.92, "range": "1.16 eV, 37% of their mean size (0.26 eV without RPBE)", "signs": "agree"}, "mean_of_all_copies_eV": {"rev-vdW-DF2": 1.75, "r²SCAN+rVV10": 1.88, "optB88-vdW": 1.77, "RPBE": 2.6}, "in_rev-vdW-DF2": {"copies_by_their_bonds": {"C to 1 Al and 2 Co": 6, "C to 2 Al and 2 Co": 2}, "bonds_to_the_slab_Å": {"C–Al": "2.06 to 2.25", "C–Co": "1.78 to 2.01"}, "to_the_nearest_other_copy_Å": "2.82 to 3.01", "mean_bader_charge_e": -0.89, "work_function_eV": 3.29, "largest_move_of_a_slab_atom_Å": 0.4, "the_last_copy_is_bonded": "C to 1 Al and 2 Co", "the_last_copy's_wavenumbers_cm-1": "184 266 293 329 410 481 909 982 1105 1320 1408 1419 2910 2972 3007", "structure_Å": "C 0.12 6.71 1.27; C 0.38 6.57 2.73; C 4.85 0.06 0.99; C 4.62 0.23 2.50; C 4.46 7.11 1.27; C 4.29 7.26 2.74; C 1.52 2.56 1.27; C 1.26 2.70 2.73; C -3.21 9.21 0.99; C -2.99 9.04 2.50; C 7.01 2.16 1.27; C 7.18 2.01 2.74; C 3.65 4.40 1.25; C 3.86 4.24 2.72; C 7.82 4.87 1.25; C 7.61 5.03 2.72"}}, {"copies": 9, "per_nm²": 9.9, "each_further_copy_eV": {"rev-vdW-DF2": 4.93, "r²SCAN+rVV10": 5.19, "optB88-vdW": 4.87, "RPBE": 6.19, "range": "1.32 eV, 25% of their mean size (0.32 eV without RPBE)", "signs": "agree"}, "mean_of_all_copies_eV": {"rev-vdW-DF2": 2.11, "r²SCAN+rVV10": 2.25, "optB88-vdW": 2.12, "RPBE": 3.0}, "in_rev-vdW-DF2": {"copies_by_their_bonds": {"C to 1 Al and 2 Co": 6, "C to 2 Al and 2 Co": 3}, "bonds_to_the_slab_Å": {"C–Al": "1.93 to 2.21", "C–Co": "1.79 to 2.32"}, "to_the_nearest_other_copy_Å": "2.76 to 2.94", "mean_bader_charge_e": -0.92, "work_function_eV": 3.31, "moment_of_the_cell_μB": 3.15, "largest_move_of_a_slab_atom_Å": 0.4, "the_last_copy_is_bonded": "C to 1 Al and 2 Co", "the_last_copy's_wavenumbers_cm-1": "254 281 328 405 444 502 911 973 1102 1315 1406 1440 2926 2978 3113", "structure_Å": "C 0.82 4.61 1.27; C 0.70 4.40 2.74; C 1.92 8.88 1.24; C 2.09 8.64 2.71; C 6.55 2.30 1.01; C 6.62 2.25 2.52; C 7.76 4.97 1.26; C 7.47 5.11 2.71; C 4.91 6.98 1.00; C 4.79 7.07 2.50; C 2.04 1.90 1.23; C 2.37 1.59 2.64; C 3.67 4.33 1.24; C 3.89 4.31 2.71; C 9.56 0.40 1.25; C 9.41 0.64 2.72; C -0.36 7.33 1.24; C -0.68 7.59 2.67"}}], "denser_layers": "The search stopped once further copies bound over 3.5 eV more weakly than a lone one on PET-MAD. Beyond 8 in the cell further copies bind over 3.5 eV more weakly than a lone one in rev-vdW-DF2, so those rows are forced packings. A real layer may saturate well before that.", "whether_the_methods_agree_on_further_copies": {"margin_eV": 0.05, "on_each_member's_sign": {"agree": 9, "disagree": 0}, "on_each_pair's_order": {"agree": 29, "disagree": 0, "too_close_to_tell": 7}}, "doubts": ["Some of these results are doubtful; see the notes after them."], "notes_on_the_results": {"doubts": ["The layer of 5 had the program's warning on its electronic state: unconfirmed nonmagnetic state.", "The layer of 6 had the program's warning on its electronic state: unconfirmed nonmagnetic state.", "The layer of 7 had the program's warning on its electronic state: unconfirmed nonmagnetic state.", "The layer of 8 had the program's warning on its electronic state: unconfirmed nonmagnetic state.", "The layer of 9 has a moment, but r²SCAN+rVV10 would make the whole slab a magnet. So that method ran without spin, and its energy includes rev-vdW-DF2's change with spin, of -0.03 eV.", "The layer of 9 has a moment in RPBE that differs from rev-vdW-DF2's by over 2 μB, so that energy may include the slab's own magnetism."]}, "run_times": ["a search for a fragment's layers with the learned potential PET-MAD (109 atoms): 2,081 s on 16 vCPUs (AMD EPYC).", "anneals by molecular dynamics, and relaxations with a learned potential, and not DFT, 9 runs (69 to 109 atoms): 104 to 167 s each on one shared H100.", "relaxations with a learned potential, and not DFT, 9 runs (69 to 109 atoms): 1 to 2 s each on one shared H100.", "rev-vdW-DF2 relaxation of a slab in our DFT code, 32 runs (64 to 109 atoms): 17 to 220 s each on 16 vCPUs (AMD EPYC).", "rev-vdW-DF2 single point on a slab in our DFT code, with a search for lower electronic states, 12 runs (64 to 109 atoms): 11 to 1,364 s each on 16 vCPUs (AMD EPYC).", "r²SCAN+rVV10 single point on a slab in our DFT code, with a search for lower electronic states, 10 runs (64 to 109 atoms): 62 to 182 s each on 16 vCPUs (AMD EPYC, Intel Xeon).", "optB88-vdW single point on a slab in our DFT code, with a search for lower electronic states, 9 runs (64 to 104 atoms): 23 to 45 s each on 16 vCPUs (AMD EPYC).", "RPBE single point on a slab in our DFT code, with a search for lower electronic states, 9 runs (64 to 104 atoms): 15 to 46 s each on 16 vCPUs (AMD EPYC).", "rev-vdW-DF2 force constants of an adsorbate by finite differences in our DFT code, 9 runs (69 to 109 atoms): 317 to 447 s each on 16 vCPUs (AMD EPYC).", "optB88-vdW single point on a slab in our DFT code, with a search for lower electronic states (109 atoms): 323 s on 32 vCPUs (AMD EPYC).", "RPBE single point on a slab in our DFT code, with a search for lower electronic states (109 atoms): 346 s on 32 vCPUs (AMD EPYC)."]}